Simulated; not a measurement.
{"formula": "Nb6NiRu", "space_group": "Pm-3", "property": "magnetic moments under pressure", "method": {"name": "r²SCAN, from cells of slightly less and more volume with the shape and atoms relaxed, at 0 K", "program": "dft", "known_error": "In our tests of r²SCAN on three strongly magnetic metals, the net moment's fall with pressure was within 12% of the measured one in two of them, but three times too small in YFe₂, and in 29 crystals whose d ln m/d ln V was 1 or more, another meta-GGA found no magnetic order in half, and typically differed by a factor of two in the rest."}, "caution": "The crystal's structure or ground state is in some doubt; see the notes after the results.", "values": {"log_moment_slope_with_log_volume": 10.5, "hydrostatic_bulk_modulus_GPa": 204}, "structure": {"cell": {"a": 5.109}, "sites": [["Nb", "6f", 0.2506, 0, 0.5], ["Ni", "1a", 0, 0, 0], ["Ru", "1b", 0.5, 0.5, 0.5]], "relaxed_in": "r²SCAN", "starting_structure": "a calculated one, made by putting other elements into a structure from the Materials Project or the Crystallography Open Database and relaxing it with the learned potential PET-OMat"}, "ground_state": {"method": "r²SCAN", "program": "dft", "energy_above_hull_meV_per_atom": 42, "magnetic_order": "ferromagnetic", "kind_of_order_is_decided_in_this_method": false}, "notes_on_the_results": {"notes": ["With 2% less and more volume (steps of 0.02 in ln V), and the shape and atoms relaxed, in the same magnetic order, the pressure changes by +4.26 and −3.92 GPa, which is a bulk modulus of 204 GPa.", "The integral of the spin density's size, which is 0.05 μB per atom, changes by −22.09% when squeezed and by +19.91% when stretched, so d ln m/d ln V is 10.50. The net moment changes by −0.060 and +0.051 μB per formula unit.", "The remaining notes are on the crystal's structure and ground state.", "The magnetic order is undecided, since the lowest states are too close to rank with confidence. DFT often gives a metal weak moments that the real one lacks, so this one's may not be real."]}, "run_times": {"this_property": ["r²SCAN relaxation in a fixed cell, 3 runs (8 atoms, 686 k-points, spin-polarised, 3 steps): 16 to 18 s each on 16 vCPUs (AMD EPYC), summing to 50 s."]}}